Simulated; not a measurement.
{"formula": "CaMgGe2O6", "space_group": "C2/c", "property": "point defect", "of": {"defect": "Ca on Mg's site"}, "method": {"name": "DD-RSH-CAM supercell at one k-point, with the atoms held where r²SCAN left them after a search in PBEsol, and corrected for its size", "program": "VASP 6.6.1, with our DFT code for the band gap and the permittivities, and pydefect 0.10.1 for the correction", "known_error": "This sort of defect wasn't checked systematically, but donors' levels deeper than 0.1 eV were 0.4 eV from measured ones on average, and anion vacancies' 0.2 eV."}, "notes": ["Charges from +4 to −2 were calculated, in a supercell of 80 atoms whose images lie 10.1 Å apart. There, at one mean-value k-point, away from Γ, VASP relaxed 21 defect structures with PBEsol, and then, with r²SCAN, the best at each charge that the defect held. A relaxation stops, often at its first step in the second functional, once it is predicted to gain under 4 meV more in the first or 8 meV in the second, and that gain is counted. One that runs out of steps may have up to 50 meV left. The size correction (after Kumagai and Oba) uses a static permittivity of 8.4 to 9.5 by axis.", "VASP then ran DD-RSH-CAM on four of the defect's structures and on the perfect cell, with the atoms held. Those are the states that were stable in r²SCAN or might become so, and the hybrid hasn't tested any other charge. The valence-band top is the perfect cell's highest level, moved by r²SCAN's step from its k-point to the true top, and the gap of 7.2 eV is DD-RSH-CAM's by our DFT code. DD-RSH-CAM's share of exact exchange falls from 100% at short range to 31% at long range, which is the inverse of the crystal's electronic permittivity, and is half way between at 0.3 Å.", "An electron that might trap itself beside it wasn't sought. Only the nearest neighbours are listed, so longer bonds may be left out.", "In our tests on nine oxides of Zn, Cd or main-group metals, DD-RSH-CAM's gap was always wider than the measured one, by 0.7 eV on average. So this gap may be too wide, and levels may lie nearer one edge or both than is given.", "The remaining notes are on the crystal's structure and ground state.", "The gap in r²SCAN is typically 20 to 30% too narrow, by our tests."], "caution": "Some of these results are doubtful; see the notes after them.", "values": {"host_band_gap_eV": 7.15, "stable_charges": null, "transition_levels": [{"charges": "+3/+1", "above_valence_band_eV": null, "below_conduction_band_eV": null}, {"charges": "+1/0", "above_valence_band_eV": null, "below_conduction_band_eV": null}]}, "structure": {"cell": {"a": 10.124, "b": 8.95, "c": 5.432, "beta": 105.28}, "sites": [["Ca", "4e", 0, 0.1949, 0.25], ["Mg", "4e", 0, 0.5886, 0.25], ["Ge", "8f", 0.2156, 0.0991, 0.7727], ["O", "8f", 0.1081, 0.4089, 0.1333], ["O", "8f", 0.1355, 0.2633, 0.6591], ["O", "8f", 0.1411, 0.0286, 0.0144]], "relaxed_in": "r²SCAN", "starting_structure": "a calculated one from the Materials Cloud three-dimensional crystals database, as copied in the data set Massive Atomic Diversity"}, "ground_state": {"method": "r²SCAN", "program": "our DFT code", "energy_above_hull_meV_per_atom": 0, "magnetic_order": "none"}, "notes_on_the_results": {"notes": ["The study in r²SCAN has these doubts. A hole traps itself beside it by 0.79 eV, and in the perfect crystal by 0.79 eV, so the defect hardly binds it, and the energy and levels at a charge of +1 aren't counted. The hybrid ran only on its structures, so a level beside a charge of +1 isn't settled here either.", "At a charge of +2 it was run only without spin, between two states that have spin. So a lower state there may have been missed, and the level that skips it isn't settled.", "As the Fermi level rises through the gap, the defect's charge seems to go from +3 to +1, then 0. (+3/+1) isn't settled, and came out 1.21 eV above the valence-band top and 5.94 eV below the conduction-band bottom. It takes more than one electron at once (negative U), and there the charge +2 lies 0.22 eV higher. (+1/0) isn't settled, and came out 1.67 eV above the valence-band top and 5.48 eV below the conduction-band bottom. No negative state was found to be stable in the gap.", "Counting from the valence-band top, the study from r²SCAN's energies, in HSE06's gap of 5.2 eV, has (+1/0) at 0.79 eV. That puts (+1/0) 4.39 eV below HSE06's conduction-band bottom. That study's energy at a charge of +1 isn't plain r²SCAN's, whose self-interaction tends to spread a carrier. The trapped hole's energy is taken from its orbital, as calculated in the same structure without that carrier. Not all of that study's levels are settled.", "At a charge of 0, it has 6 O at 2.23 to 2.29 Å, where Mg had 6 O at 2.06 to 2.13 Å. At a charge of +1, with one unpaired electron and 72% of the atoms' spin on one O, it has 6 O at 2.22 to 2.42 Å, where Mg had 6 O at 2.06 to 2.13 Å. At a charge of +3, with one unpaired electron and 90% of the atoms' spin on two O, it has 6 O at 2.19 to 2.41 Å, where Mg had 6 O at 2.06 to 2.13 Å, and one O atom has moved 2.3 Å off its site.", "At a charge of +2, DD-RSH-CAM leaves a force of 3.3 eV/Å, net of any in the perfect cell, on an atom of a localised state that misses being stable by 0.22 eV, so that state might gain up to some tenths of an eV by relaxing. With self-interaction taken out, the study in r²SCAN traps a hole 0.79 eV from the valence-band top, at a charge of +1. Methods can differ by half an eV or more on such a carrier, even on one structure."]}, "run_times": {"this_property": ["Our DFT code, r²SCAN DFPT permittivity and Born charges with their ground state (20 atoms, 48 k-points, further k-points of its own for the field's response): 20 s on 16 vCPUs (AMD EPYC).", "Our DFT code, RPA@r²SCAN dielectric matrix at one q-point with its ground state (20 atoms, 2 k-points, 990 empty bands, 150 eV screening cutoff): 21 s on 16 vCPUs (AMD EPYC).", "Our DFT code, DD-RSH-CAM single point (20 atoms, 30 k-points): 63 s on 16 vCPUs (AMD EPYC).", "Our DFT code, DD-RSH-CAM's screened stand-in single point with band energies (20 atoms, 30 k-points, bands at 1 k-point): 75 s on 16 vCPUs (AMD EPYC).", "Our DFT code, r²SCAN single point (20 atoms, 48 k-points): 13 s on 4 vCPUs (AMD EPYC).", "Our DFT code, HSE06 single point with band energies (20 atoms, 30 k-points, bands at 1 k-point): 58 s on 16 vCPUs (AMD EPYC).", "Our DFT code, r²SCAN single point with band energies (20 atoms, 90 k-points, bands at 4 k-points): 18 s on 4 vCPUs (AMD EPYC).", "Our DFT code, r²SCAN DFPT Γ-point phonons, permittivity and Born charges with their ground state (20 atoms, 48 k-points, further k-points of its own for the field's response): 53 s on 16 vCPUs (Intel Xeon).", "pydefect, finite-size charge corrections, 30 runs: 2 to 3 s each on 4 vCPUs, summing to 68 s.", "Its runs, timed or not, include those on the perfect crystal, and the semilocal search for the defect's structures."]}}